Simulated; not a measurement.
{"formula": "AuSn2SeS3", "space_group": "R-3m", "property": "Mössbauer parameters", "of": {"nucleus": "197Au"}, "method": {"name": "r²SCAN+rVV10", "program": "dft", "known_error": "Those of linear gold(I) were 11 to 38% too small, and those of square-planar gold(III) up to 1.9 mm/s off, most of all where the measured one is near zero."}, "notes": ["Spin–orbit coupling is left out, which can move the gradients at and beside Au and Sn. In our tests it moved some heavy elements' by next to nothing, and Bi's in Bi₂Se₃ by over half."], "caution": "The crystal's structure or ground state is in some doubt; see the notes after the results.", "structure": {"cell": {"a": 7.669, "c": 20.744}, "sites": [["Au", "6c", 0, 0, 0.4275], ["Sn", "3a", 0, 0, 0], ["Sn", "9d", 0.5, 0, 0.5], ["Se", "6c", 0, 0, 0.2448], ["S", "18h", 0.1551, 0.8449, 0.0966]], "relaxed_in": "r²SCAN+rVV10", "starting_structure": "a calculated one from the Alexandria database"}, "values": {"sites": {"Au": {"isomer_shift_mm_per_s": null, "quadrupole_splitting_mm_per_s": 4.48, "Vzz_1e21_V_per_m2": 42.2, "asymmetry": 0, "Vzz_axis": "along c"}}}, "ground_state": {"method": "r²SCAN+rVV10", "program": "dft", "energy_above_hull_meV_per_atom": 98, "magnetic_order": "none"}, "notes_on_the_results": {"notes": ["The parameters are for atoms at rest. Velocities are for the γ ray of 77.3 keV. The splitting has the sign of eQVzz, for the ground level's tabulated quadrupole moment Q of +547 mb (Stone, IAEA, INDC(NDS)-0833, 2021).", "At Au the isomer shift comes out as −0.58 mm/s.", "By Löwdin's projections in the DFT code, Au's d orbitals hold 9.69 electrons, and dxy + dx²−y² − (dxz + dyz)/2 − dz² is −0.08, with z along the axis of Vzz. These counts move charge from anions to cations, so they compare only between sites with like neighbours, and to about 0.03 electron. A positive imbalance makes Vzz more positive, but uneven p orbitals, which aren't counted, often outweigh it.", "The isomer shift is against a source in Pt, from the density at the nucleus by a straight line that is fitted to the measured shifts of 12 sites. It misses those by nearly a fifth of their range, so the shift isn't given as a value.", "The remaining notes are on the crystal's structure and ground state.", "In r²SCAN+rVV10, a gap as narrow as this crystal's is often half the real one, or less."]}, "run_times": {"this_property": ["r²SCAN+rVV10 single point with electric field gradients (14 atoms, 675 k-points): 3.1 min on 4 vCPUs (Intel Xeon).", "r²SCAN+rVV10 single point with electric field gradients on a coarser k-mesh as a check (14 atoms, 320 k-points): 42 s on 4 vCPUs (Intel Xeon).", "r²SCAN+rVV10 single point (14 atoms, 320 k-points): 18 s on 16 vCPUs (AMD EPYC).", "Together these used 20 vCPU-minutes."]}}